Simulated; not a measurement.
{"formula": "Sc3GaN", "space_group": "Cmcm", "property": "Bader charges", "method": {"name": "r²SCAN, with Bader's analysis of the density", "program": "our DFT code", "known_error": "In our tests on over 100 crystals, our DFT code's and VASP's mean charges of an element differed by 0.01 e in the median, and by about 0.3 e at most, in perchlorates, where our DFT code's match a calculation with all the electrons."}, "notes": ["Sites are numbered by element in the order of the structure's list, and are given only where an element's atoms differ by 0.05 e or more.", "A Bader charge is not an oxidation state: in a salt it's usually smaller, and in an alloy it also counts how the atoms share the space.", "Our own script averages the atoms' charges, and gives any maximum of the density on a bond between two like atoms of a non-metal or metalloid to those atoms.", "Electrons between the atoms, as in an electride, count as an atom's unless the density has a maximum there."], "caution": "The crystal's structure or ground state is in some doubt; see the notes after the results.", "structure": {"cell": {"a": 3.313, "b": 11.6, "c": 8.815}, "sites": [["Sc", "4c", 0, 0.0427, 0.25], ["Sc", "8f", 0, 0.3752, 0.0438], ["Ga", "4c", 0, 0.7449, 0.25], ["N", "4a", 0, 0, 0]], "relaxed_in": "r²SCAN", "starting_structure": "a calculated one from the Alexandria database"}, "values": {"mean_charges_e": {"Sc": 1.39, "Ga": -2.12, "N": -2.04}, "charges_of_unlike_sites_e": {"Sc1": 1.14, "Sc2": 1.51}, "mean_basin_volumes_Å3": {"Sc": 12.6, "Ga": 31.8, "N": 15.1}}, "ground_state": {"method": "r²SCAN", "program": "our DFT code", "energy_above_hull_meV_per_atom": 87, "magnetic_order": "antiferromagnetic"}, "notes_on_the_results": {"notes": ["The remaining notes are on the crystal's structure and ground state.", "The crystal lies 87 meV per atom above another structure of this formula, one built by analogy with a form of Sc₃InN, in space group Pm-3m.", "Only some starts reach its moments, and DFT often gives such a metal moments that the real one lacks, so this one's may not be real."]}, "run_times": {"this_property": ["Our DFT code, r²SCAN single point with Bader charges (20 atoms, 240 k-points, spin-polarised): 77 s on 16 vCPUs (AMD EPYC)."]}}